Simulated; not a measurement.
{"formula": "GaTe", "space_group": "P6_3/mmc", "property": "lattice thermal conductivity", "of": {"temperature_K": 300}, "method": {"name": "the phonons' Boltzmann equation with three-phonon, four-phonon and isotope scattering, and wave-like tunnelling between branches, on forces from r²SCAN+rVV10", "program": "The DFT code, phono3py 4.13 and FourPhonon 1.3, with our own scripts for the force constants", "known_error": "In our test of r²SCAN+rVV10 near 300 K on 14 crystals of layers or chains, and none of molecules, it was typically a factor of 1.4 from the measured value, and mostly too high."}, "notes": ["The conductivity is a mean over directions, for the perfect lattice as it is at 0 K, whether or not that survives to this temperature.", "The force constants were fitted to the forces in 78 randomly displaced supercells, with Born charges found by perturbation theory with r²SCAN.", "Across weak bonds the value is the least sure: in three layered crystals, other random supercells moved it by 11 to 24%, and the ratio of the best direction to the worst by up to 37%.", "The strongest bonds set the cubic forces' share, which says little of a loosely held atom.", "The carriers' medians are weighted by the heat that each mode carries, and that of the free path needn't be the product of the other two. These medians follow whichever modes still carry the heat, so more scattering can raise them.", "The carriers' speed along a direction is only its part that way, and the figures that name no direction are of the mean.", "Branches are counted from the lowest at each wavevector.", "The phonons' mesh has 1,445 wavevectors, and a listed mode's share of the heat is that of all its equivalent wavevectors together. The modes nearest Γ also stand for the longer waves that the mesh misses, so their shares, and those of the lowest frequencies, depend on the mesh.", "The grains' walls are taken to scatter every phonon.", "Wavevectors q are in the reciprocal axes of the conventional cell.", "The values leave out spin–orbit coupling.", "The remaining notes are on the crystal's structure and ground state.", "Without spin–orbit coupling, a narrow gap in r²SCAN+rVV10 of a compound of Sb, Te, Hg or Tl can be too wide as well as too narrow."], "structure": {"cell": {"a": 4.068, "c": 16.987}, "sites": [["Ga", "4f", "1/3", "2/3", 0.1786], ["Te", "4f", "1/3", "2/3", 0.6044]], "relaxed_in": "r²SCAN+rVV10", "starting_structure": "a calculated one from the Materials Project"}, "values": {"conductivity_W_per_m_K": 12, "conductivity_by_axis_W_per_m_K": {"a": 18, "b": 18, "c": 1.8}, "isotopically_pure_conductivity_W_per_m_K": 13, "conductivity_in_100_nm_grains_W_per_m_K": 5.8, "lattice_thermal_diffusivity_mm2_per_s": 9.5, "isochoric_heat_capacity_MJ_per_m3_K": 1.3, "heat_carriers": {"median_free_path_nm": 120, "median_speed_km_per_s": 1.8, "median_lifetime_ps": 53, "percent_of_heat_capacity_that_carries_half_the_heat": 2.7}, "heat_carriers_along_the_best_direction": {"median_speed_km_per_s": 1.5, "median_lifetime_ps": 53, "percent_of_heat_capacity_that_carries_half_the_heat": 1.8}, "heat_carriers_along_the_worst_direction": {"median_speed_km_per_s": 0.8, "median_lifetime_ps": 94, "percent_of_heat_capacity_that_carries_half_the_heat": 0.29}, "frequency_below_which_heat_is_carried_cm-1": {"50%": 43, "90%": 73}, "percent_of_heat_by_frequency_cm-1": {"0 to 20": 10, "20 to 30": 20, "30 to 40": 12, "40 to 50": 20, "50 to 60": 14, "60 to 70": 8, "70 to 80": 9, "80 to 90": 3, "over 90": 3}, "percent_of_heat_by_branch": {"1": 12, "2": 12, "3": 17, "4": 15, "5": 14, "6": 10, "7 to 24": 20}, "modes_that_carry_the_most_heat": [{"branch": 3, "at": "q = (1/17, 0, 0)", "equivalent_wavevectors": 6, "frequency_cm-1": 21, "speed_km_per_s": 3.6, "lifetime_ps": 310, "percent_of_heat": 4.7}, {"branch": 4, "at": "q = (1/17, 0, 1/5)", "equivalent_wavevectors": 12, "frequency_cm-1": 22, "speed_km_per_s": 3.5, "lifetime_ps": 190, "percent_of_heat": 4.4}, {"branch": 2, "at": "q = (1/17, 0, 0)", "equivalent_wavevectors": 6, "frequency_cm-1": 13, "speed_km_per_s": 2.2, "lifetime_ps": 350, "percent_of_heat": 1.9}, {"branch": 2, "at": "q = (1/17, 0, 1/5)", "equivalent_wavevectors": 12, "frequency_cm-1": 14, "speed_km_per_s": 2.1, "lifetime_ps": 210, "percent_of_heat": 1.8}, {"branch": 5, "at": "q = (2/17, 0, 1/5)", "equivalent_wavevectors": 12, "frequency_cm-1": 41, "speed_km_per_s": 3.1, "lifetime_ps": 86, "percent_of_heat": 1.3}, {"branch": 5, "at": "q = (1/17, 1/17, 1/5)", "equivalent_wavevectors": 12, "frequency_cm-1": 35, "speed_km_per_s": 3.1, "lifetime_ps": 82, "percent_of_heat": 1.2}, {"branch": 5, "at": "q = (1/17, 0, 2/5)", "equivalent_wavevectors": 12, "frequency_cm-1": 24, "speed_km_per_s": 2.9, "lifetime_ps": 83, "percent_of_heat": 1.2}, {"branch": 1, "at": "q = (1/17, 0, 1/5)", "equivalent_wavevectors": 12, "frequency_cm-1": 12, "speed_km_per_s": 1.7, "lifetime_ps": 190, "percent_of_heat": 1.1}], "heat_capacity_weighted_anharmonic_linewidth_percent_of_frequency": 0.63, "cubic_forces_at_classical_thermal_displacements_percent_of_harmonic": 18, "four_phonon_percent_of_heat_carrying_phonons_scattering": 14, "tunnelling_percent_of_conductivity": 0}, "measured": ["Measured on GaTe (C2/m): thermal conductivity 8 W/(m K) (single crystal, 300 K, laser flash)."], "ground_state": {"method": "r²SCAN+rVV10", "program": "dft", "energy_above_hull_meV_per_atom": 0, "magnetic_order": "none"}, "notes_on_the_results": {"notes": ["The conductivity would be 20% higher without four-phonon scattering, and 13% lower in the relaxation-time approximation.", "Our own correction for the longest sound waves, which phono3py's mesh samples poorly, gives 7% of the conductivity.", "A separate calculation of its harmonic spectrum, by frozen waves, found no imaginary mode at its own wavevectors."]}, "run_times": {"this_property": ["Drawing of randomly displaced supercells: 1 s on 4 vCPUs (Intel Xeon).", "r²SCAN+rVV10 single point, 64 runs: from 15 s (32 atoms, 6 k-points) to 1.7 min (40 atoms, 4 k-points) on 16 vCPUs, summing to 36 min.", "r²SCAN+rVV10 single point, 18 runs: from 50 s (24 atoms, 9 k-points) to 2.1 min (32 atoms, 4 k-points) on 4 vCPUs, summing to 28 min.", "r²SCAN DFPT permittivity and Born charges with their ground state (8 atoms, 128 k-points, 576-point k-mesh for the field's response in a reduced basis): 3.4 min on 16 vCPUs (Intel Xeon).", "phono3py and FourPhonon, phonon Boltzmann transport with three-phonon scattering and randomly sampled four-phonon processes, after a fit of force constants to given forces (8 atoms, 1,445 three-phonon q-points): 4.0 min on 16 vCPUs (Intel Xeon).", "Together these used 13 vCPU-hours."]}}